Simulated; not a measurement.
{"formula": "Cu8Si", "space_group": "I4/mmm", "property": "vacancy", "of": {"defect": "Si vacancy", "charge": 0}, "method": {"name": "r²SCAN supercell, relaxed in a fixed cell", "program": "dft", "known_error": "In 25 pure metals the vacancy's energy was 0.3 eV from the measured one on average and up to 1.1 eV off; no alloy or metallic compound was checked, and of magnetic compounds only two oxides, whose O vacancies were 0.3 and 0.9 eV too high."}, "notes": ["It is in a supercell of 72 atoms that repeats every 10.5 Å.", "In the compound the chemical potential of Si is at most its element's, and wherever it is lower, the vacancy costs less by as much."], "values": {"formation_energy_with_its_atom_put_in_its_element_eV": 1.14, "the_same_with_no_atom_moved_eV": 1.19, "element_as": "Si (space group Fd-3m)", "change_of_net_moment_muB": 0.0}, "structure": {"cell": {"a": 7.544, "c": 3.642}, "sites": [["Cu", "8h", 0.335, 0.335, 0], ["Cu", "8i", 0.3321, 0, 0], ["Si", "2a", 0, 0, 0]], "relaxed_in": "r²SCAN", "starting_structure": "a calculated one from the Alexandria database"}, "ground_state": {"method": "r²SCAN", "program": "dft", "energy_above_hull_meV_per_atom": 16, "magnetic_order": "none"}, "notes_on_the_results": {"notes": ["Relaxing moves the nearest atoms: 12 Cu by 0.01 Å inwards.", "A learned potential (PET-OMat) gave DFT its first guess, and found no other low minimum by pushing the atoms around this vacancy."]}, "run_times": {"this_property": ["The learned potential PET-OMat, relaxations of a supercell with a vacancy (71 atoms, 1 defect position): 36 s on 16 vCPUs (AMD EPYC).", "r²SCAN relaxation in a fixed cell, 2 runs (3×3×3 k-mesh, 4 steps): 25 s (71 atoms) and 28 s (72 atoms) on 16 vCPUs (AMD EPYC).", "r²SCAN single point, 4 runs (71 atoms): from 21 s (3×3×3 k-mesh) to 77 s (192 k-points) on 16 vCPUs (AMD EPYC), summing to 3.2 min.", "r²SCAN single point, 2 runs (9 atoms): 24 s (1,536 k-points) and 26 s (216 k-points) on 4 vCPUs (AMD EPYC).", "Together these used 78 vCPU-minutes.", "Its runs, timed or not, include those on the perfect crystal, but not any shared ones behind its element's energy."]}}